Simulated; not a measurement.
{"formula": "Mg6AgSn", "space_group": "P4/mmm", "property": "Bader charges", "method": {"name": "r²SCAN, with Bader's analysis of the density", "program": "our DFT code", "known_error": "In our tests on over 100 crystals, our DFT code's and VASP's mean charges of an element differed by 0.01 e in the median, and by about 0.3 e at most, in perchlorates, where our DFT code's match a calculation with all the electrons."}, "notes": ["Sites are numbered by element in the order of the structure's list, and are given only where an element's atoms differ by 0.05 e or more.", "A Bader charge is not an oxidation state: in a salt it's usually smaller, and in an alloy it also counts how the atoms share the space.", "Our own script averages the atoms' charges, and gives any maximum of the density on a bond between two like atoms of a non-metal or metalloid to those atoms.", "Electrons between the atoms, as in an electride, count as an atom's unless the density has a maximum there.", "The values leave out spin–orbit coupling."], "values": {"mean_charges_e": {"Mg": 1.19, "Ag": -3.87, "Sn": -3.27}, "charges_of_unlike_sites_e": {"Mg1": 1.2, "Mg2": 1.25, "Mg3": 1.17}, "mean_basin_volumes_Å3": {"Mg": 10.1, "Ag": 53.9, "Sn": 54.2}}, "structure": {"cell": {"a": 4.366, "c": 8.833}, "sites": [["Mg", "1a", 0, 0, 0], ["Mg", "1b", 0, 0, 0.5], ["Mg", "4i", 0, 0.5, 0.2394], ["Ag", "1c", 0.5, 0.5, 0], ["Sn", "1d", 0.5, 0.5, 0.5]], "relaxed_in": "r²SCAN", "starting_structure": "a calculated one from the Alexandria database"}, "ground_state": {"method": "r²SCAN", "program": "our DFT code", "energy_above_hull_meV_per_atom": 66, "magnetic_order": "none"}, "run_times": {"this_property": ["Our DFT code, r²SCAN single point with Bader charges (8 atoms, 512 k-points): 32 s on 4 vCPUs (Intel Xeon)."]}}